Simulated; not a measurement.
{"material": "amorphous Ta₅₆Zr₄₄ oxide", "family": "optical oxide films and glasses", "design": {"base": "Ta", "second": "Zr", "second_percent": 44, "third": null, "third_percent": 0, "fourth": null, "fourth_percent": 0}, "nominal_atomic_percent": {"O": 69.51, "Ta": 17.07, "Zr": 13.41}, "method": "One cell of this glass, which learned potentials quenched from the melt and DFT then relaxed. One cell's values scatter about the glass's. Springs kept the hot anions from pairing. So fast a quench leaves more disorder than a real glass has, and the composition may really crystallise or unmix. VASP then calculated the cells in r²SCAN+rVV10 at one k-point, without spin. A cell counts as relaxed if no force is over 0.15 eV/Å. A learned potential proposes how the ions follow a strain or a field, and directions in which it slides are pinned. That can leave one cell's modulus a fifth too high. The moduli are Voigt's averages, an upper bound. Neighbours are counted within 1.32 times the cation's usual distance to its three nearest anions, and their means are over the cations. The mean bond length averages each kind of bond's median. The formation energy is from the elements' crystals and molecules, whose runs had their own cutoff and k-meshes, with no correction. The electrons' responses are plain r²SCAN's. The spectrum is of independent electrons on a finer mesh, with the empty bands raised by HSE06's shift. Tauc's line is fitted where α is 30,000 to 200,000 per cm, and no gap is given where it ends well below the cells' lowest transitions. The index is at 633 nm, from ε∞ in a finite field, with that spectrum's dispersion.", "check_against_measurements": {"summary": "Against measurements on dense films and bulk glasses of oxides and oxynitrides, this method's mean error, and its root-mean-square error in a change, were: density 1% low and 5% (45 cases); Young's modulus 18% low and 21% (29 cases); index 1% high and 3% (34 cases); dielectric constant κ 3% low and 37% (76 cases); Tauc gap 13% low and 23% (31 cases, and 1 with no value). Over amorphous materials of all sorts, they were 1% high and 2% for 50 bond lengths, and 1% high and 13% for 53 coordination numbers. No formation energy or thermal conductivity was compared.", "properties": {"density": {"bar": "met", "least_change_taken_as_resolved": "12%"}, "Young's modulus": {"bar": "missed, with an error in a change of 21% (23% among films), against a bar of 11% and 64% for predicting no change", "least_change_taken_as_resolved": "26%"}, "refractive index": {"bar": "missed, with an error in a change of 4.1% among films, against a bar of 3.5% and 19% for predicting no change", "least_change_taken_as_resolved": "7%"}, "dielectric constant κ": {"bar": "missed, with an error in a change of 37% (45% among films), against a bar of 15% and 90% for predicting no change", "least_change_taken_as_resolved": "57%"}, "Tauc gap": {"bar": "missed, with an error in a change of 23%, against a bar of 9% and 39% for predicting no change", "least_change_taken_as_resolved": "26%"}, "mean bond length": {"bar": "missed, with an error in a change of 2.7% among films, against a bar of 2% and 22% for predicting no change", "least_change_taken_as_resolved": "4%"}, "mean coordination number": {"bar": "missed, with an error in a change of 13% (15% among films), against a bar of 10% and 69% for predicting no change", "least_change_taken_as_resolved": "17%"}}}, "known_limit": "In the comparison with measurements, five of nine films with much La or Zr had a calculated κ of 1.6 to 1.8 times the measured one, though two of LaLuO₃ had a third too little. So a rise in κ that comes from adding either may not be real.", "atoms_in_the_cell": {"O": 71, "Ta": 18, "Zr": 13}, "density_g_per_cm3": 6.972, "youngs_modulus_gpa": 118.023, "mean_coordination": 6.097, "mean_bond_length_angstrom": 2.04, "formation_energy_ev_per_atom": -3.28, "bulk_modulus_gpa": 76.217, "shear_modulus_gpa": 47.517, "failures": [], "structure_from_the_learned_potential": {"cubic_cell_side_angstrom": 11.031, "positions_angstrom": {"O": [[2.848, 10.488, 2.774], [0.253, 2.327, 6.238], [7.258, 9.148, 10.575], [9.568, 1.537, 3.764], [6.489, 5.833, 1.869], [7.517, 9.136, 7.994], [10.753, 1.829, 1.543], [4.137, 2.017, 10.299], [4.834, 5.995, 4.198], [2.242, 3.248, 0.707], [0.155, 6.422, 5.677], [3.018, 0.269, 5.571], [2.105, 7.337, 3.836], [7.869, 1.942, 0.773], [1.634, 0.639, 0.565], [5.497, 2.574, 5.588], [3.34, 5.916, 6.724], [0.451, 9.687, 2.601], [3.488, 3.733, 4.214], [10.049, 8.45, 8.242], [5.058, 7.897, 1.581], [0.969, 9.203, 5.433], [9.037, 7.84, 5.725], [8.185, 3.944, 8.93], [9.182, 10.37, 1.581], [1.316, 9.757, 9.748], [8.506, 7.55, 1.499], [9.785, 10.063, 6.244], [8.699, 4.746, 0.523], [0.748, 0.7, 4.34], [7.875, 0.286, 5.082], [2.815, 3.123, 6.74], [8.861, 1.536, 7.31], [4.62, 8.869, 3.685], [7.166, 6.621, 10.184], [1.723, 5.113, 2.32], [1.676, 1.767, 9.373], [7.933, 6.575, 7.904], [10.075, 2.545, 9.933], [2.27, 2.093, 2.925], [5.103, 0.485, 3.397], [9.871, 8.838, 10.552], [2.256, 7.028, 9.773], [3.897, 10.029, 0.392], [9.865, 6.553, 9.759], [4.846, 6.539, 9.177], [3.775, 5.351, 1.001], [5.807, 10.73, 6.224], [0.989, 4.232, 4.669], [6.602, 1.887, 9.395], [4.902, 3.82, 8.084], [8.636, 0.208, 9.948], [3.723, 0.924, 8.145], [9.026, 4.515, 5.921], [2.55, 4.386, 9.468], [0.678, 7.363, 0.505], [9.34, 4.199, 2.915], [7.644, 6.215, 3.851], [5.85, 0.51, 0.792], [3.793, 9.495, 8.605], [3.6, 8.755, 6.241], [4.912, 2.994, 1.763], [7.234, 2.368, 3.338], [6.741, 9.712, 2.156], [1.249, 7.807, 7.739], [0.228, 4.361, 0.01], [10.937, 4.626, 8.337], [10.377, 6.654, 2.855], [5.932, 4.288, 10.593], [6.19, 5.313, 6.554], [6.581, 8.029, 5.132]], "Ta": [[9.726, 4.711, 9.841], [8.439, 5.796, 2.087], [10.803, 8.258, 6.443], [5.81, 2.429, 0.067], [0.854, 5.989, 3.776], [3.284, 3.698, 2.3], [3.317, 2.947, 8.63], [7.664, 10.659, 0.585], [8.942, 2.484, 2.354], [1.177, 0.371, 2.466], [8.458, 1.82, 9.072], [0.753, 2.35, 10.945], [8.308, 8.035, 9.356], [4.102, 10.536, 6.923], [6.293, 1.299, 4.55], [5.844, 7.243, 3.442], [4.887, 10.055, 2.032], [0.504, 8.119, 9.631]], "Zr": [[9.905, 0.896, 5.611], [1.937, 5.529, 0.119], [10.871, 4.356, 6.408], [1.997, 2.233, 5.026], [7.898, 6.14, 5.87], [6.45, 5.226, 8.659], [2.967, 10.96, 9.963], [5.375, 6.429, 0.24], [4.44, 4.462, 5.936], [7.661, 9.485, 6.074], [2.687, 9.191, 4.417], [10.252, 8.512, 1.498], [3.328, 7.399, 7.994]]}}, "structure_relaxed_by_dft": {"cubic_cell_side_angstrom": 10.994, "positions_angstrom": {"O": [[2.863, 10.514, 2.702], [0.286, 2.289, 6.241], [7.231, 9.116, 10.585], [9.586, 1.715, 3.788], [6.455, 5.846, 1.883], [7.465, 9.047, 7.974], [10.72, 1.839, 1.537], [4.116, 1.99, 10.259], [4.804, 5.961, 4.188], [2.251, 3.237, 0.678], [0.105, 6.372, 5.656], [3.02, 0.31, 5.506], [2.078, 7.283, 3.846], [7.843, 1.911, 0.747], [1.593, 0.626, 0.515], [5.52, 2.595, 5.552], [3.311, 5.892, 6.686], [0.572, 9.591, 2.648], [3.469, 3.686, 4.193], [9.998, 8.399, 8.24], [5.051, 7.91, 1.556], [0.961, 9.179, 5.468], [8.981, 7.815, 5.681], [8.129, 3.9, 8.938], [9.206, 10.36, 1.652], [1.304, 9.74, 9.656], [8.489, 7.543, 1.455], [9.735, 10.015, 6.258], [8.668, 4.592, 0.629], [0.728, 0.652, 4.314], [7.898, 0.281, 4.988], [2.79, 3.132, 6.714], [8.824, 1.495, 7.278], [4.533, 8.833, 3.653], [7.172, 6.551, 10.171], [1.693, 5.081, 2.3], [1.665, 1.788, 9.299], [7.968, 6.504, 7.891], [10.034, 2.531, 9.893], [2.228, 2.071, 2.89], [5.098, 0.479, 3.386], [9.848, 8.837, 10.546], [2.275, 7.025, 9.748], [3.876, 10.003, 0.347], [9.83, 6.536, 9.818], [4.85, 6.532, 9.127], [3.765, 5.347, 1.015], [5.814, 10.736, 6.169], [0.985, 4.191, 4.654], [6.552, 1.836, 9.348], [4.909, 3.805, 8.034], [8.619, 0.17, 9.931], [3.694, 0.929, 8.072], [9.026, 4.409, 5.956], [2.55, 4.398, 9.42], [0.701, 7.347, 0.522], [9.316, 4.271, 3.028], [7.619, 6.236, 3.857], [5.832, 0.489, 0.794], [3.792, 9.471, 8.534], [3.544, 8.749, 6.169], [4.893, 2.977, 1.748], [7.21, 2.369, 3.263], [6.734, 9.696, 2.195], [1.22, 7.717, 7.72], [0.218, 4.344, 0.023], [10.868, 4.641, 8.356], [10.325, 6.659, 2.85], [5.885, 4.269, 10.554], [6.191, 5.316, 6.51], [6.518, 8.044, 5.104]], "Ta": [[9.653, 4.689, 9.848], [8.406, 5.809, 2.109], [10.739, 8.221, 6.438], [5.798, 2.412, 0.071], [0.826, 5.938, 3.774], [3.262, 3.692, 2.279], [3.316, 2.942, 8.585], [7.662, 10.633, 0.65], [8.92, 2.582, 2.34], [1.144, 0.397, 2.421], [8.412, 1.776, 9.045], [0.744, 2.35, 10.88], [8.281, 8.01, 9.371], [4.094, 10.498, 6.849], [6.294, 1.294, 4.52], [5.803, 7.243, 3.45], [4.845, 10.015, 1.995], [0.507, 8.092, 9.607]], "Zr": [[9.895, 0.889, 5.577], [1.926, 5.52, 0.116], [10.884, 4.311, 6.431], [2.004, 2.197, 5.004], [7.937, 6.054, 5.869], [6.428, 5.2, 8.617], [2.953, 10.94, 9.882], [5.358, 6.418, 0.232], [4.436, 4.459, 5.889], [7.632, 9.46, 6.051], [2.593, 9.186, 4.323], [10.254, 8.488, 1.531], [3.314, 7.383, 7.947]]}}, "run_times": ["melt and quench on the learned potential PET-MAD-S 1.6 (with VASP's single points, to correct its pressure), 2 runs (102 atoms): 3,907 to 4,994 s each on 4 vCPUs (AMD EPYC, Intel Xeon).", "r²SCAN+rVV10 relaxation in VASP, 6 runs (98 to 102 atoms): 321 to 2,606 s each on 16 vCPUs (AMD EPYC, Intel Xeon).", "r²SCAN response to a field in VASP, 4 runs (98 to 102 atoms): 997 to 2,862 s each on 16 vCPUs (AMD EPYC, Intel Xeon).", "r²SCAN+rVV10 force constants in VASP, 4 runs (98 to 102 atoms): 466 to 804 s each on 16 vCPUs (AMD EPYC).", "r²SCAN+rVV10 elastic constants in VASP, 6 runs (98 to 102 atoms): 708 to 1,314 s each on 16 vCPUs (AMD EPYC, Intel Xeon).", "HSE06 levels in VASP, 4 runs (98 to 102 atoms): 183 to 381 s each on 16 vCPUs (AMD EPYC, Intel Xeon).", "r²SCAN optical spectrum in VASP, 4 runs (98 to 102 atoms): 472 to 1,409 s each on 16 vCPUs (AMD EPYC, Intel Xeon).", "melt and quench on the learned potential PET-MAD-S 1.6, 4 runs (98 to 102 atoms): 4,471 to 7,698 s each on 4 vCPUs (AMD EPYC, Intel Xeon)."]}